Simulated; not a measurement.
{"formula": "NaAlSi2O6", "space_group": "C2/c", "property": "elastic stiffness", "method": {"name": "r²SCAN, from the stresses under strains of about 1% with the atoms relaxed, at 0 K", "program": "dft", "known_error": "In our tests of r²SCAN on semiconductors and insulators without moments, the bulk modulus was typically 6% from the measured one (167 crystals), and the shear modulus 4%, mostly too high (57)."}, "notes": ["The constants are the independent ones, in Voigt's notation, with x along a and y in the plane of a and b.", "The first three moduli are a polycrystal's, as Hill's means of Reuss's and Voigt's bounds, and they give the sound speeds and the Debye temperature. The hydrostatic bulk modulus is a single crystal's, in the limit of zero pressure. The minimum conductivity is Cahill's estimate of what vibrations alone would carry in the same solid fully disordered, at high temperature, and isn't the crystal's.", "An elastically stable crystal can still have unstable vibrations.", "The remaining notes are on the crystal's structure and ground state.", "The gap in r²SCAN is typically 20 to 30% too narrow, by our tests."], "caution": "The crystal's structure or ground state is in some doubt; see the notes after the results.", "values": {"bulk_modulus_GPa": 139, "shear_modulus_GPa": 88.4, "young_modulus_GPa": 219, "poisson_ratio": 0.24, "elastically_stable": true, "elastic_constants_GPa": {"C11": 255, "C12": 79.1, "C13": 64.2, "C22": 258, "C23": 85.8, "C33": 302, "C44": 98.7, "C55": 69.9, "C66": 88.3, "C15": 26.5, "C25": 15.2, "C35": 1.1, "C46": 13.0}, "density_g_per_cm3": 3.34, "hydrostatic_bulk_modulus_GPa": 137, "bulk_modulus_bounds_GPa": [137, 141], "shear_modulus_bounds_GPa": [86.3, 90.4], "universal_anisotropy_index": 0.27, "bulk_over_shear_modulus": 1.58, "young_moduli_along_x_y_z_GPa": [218, 217, 266], "linear_compressibilities_along_x_y_z_per_TPa": [2.83, 2.43, 2.02], "longitudinal_sound_speed_km_per_s": 8.78, "transverse_sound_speed_km_per_s": 5.15, "mean_sound_speed_km_per_s": 5.71, "debye_temperature_K": 787, "minimum_lattice_thermal_conductivity_W_per_m_K": 2.3}, "measured": ["The measured bulk modulus is 134 GPa, at room temperature, by x-ray diffraction under pressure, on a single crystal (Nestola et al., 2006).", "The measured isotropic shear modulus is 85 GPa, at room temperature, from sound velocities, on a single crystal (quoted by Hao et al., American Mineralogist, 2019).", "The measured longitudinal speed of sound is 8.77 km/s, at room temperature, from the elastic constants, on a single crystal (quoted by Hao et al., American Mineralogist, 2019).", "The measured transverse speed of sound is 5.05 km/s, at room temperature, from the elastic constants, on a single crystal (quoted by Hao et al., American Mineralogist, 2019).", "The measured Debye temperature is 768 K, from the elastic constants, on a single crystal (assessed by Robie, USGS Open-File Report 88-663, 1988).", "A bulk modulus that is fitted to volumes under pressure depends on how fast the fit lets it rise with pressure, and can be off by several per cent. At room temperature it also tends to lie below its value at 0 K.", "Crystals usually soften as they warm, so a modulus that is measured at room temperature tends to lie below the true one at 0 K.", "Measured: Debye temperature 719 K (jadeite, from elastic constants).", "Measured: bulk modulus 143 GPa (clinopyroxene, adiabatic).", "Measured: bulk modulus 135.5 GPa (single crystal, single-crystal X-ray P-V data to 8.31 GPa).", "Measured: bulk modulus 143 GPa (single crystal, single-crystal sound velocities).", "Measured: density 3.33 g/cm³ (jadeite, calculated from X-ray cell).", "Measured: density 3.33 g/cm³ (jadeite, 298 K).", "Measured: density 3.3 g/cm³ (jadeite, specific gravity).", "Measured: longitudinal speed of sound 8.5 km/s (jadeite, single crystal, average over directions, extrapolated from high pressure to atmospheric, natural crystal, ultrasonic pulse).", "Measured: longitudinal speed of sound 8.7 km/s (jadeite).", "Measured: mean speed of sound 5.578 km/s (measured elastic constants).", "Measured: shear modulus 84 GPa (clinopyroxene).", "Measured: transverse speed of sound 5.03 km/s (pyroxene (jadeite)).", "Measured: transverse speed of sound 4.75 km/s (jadeite)."], "structure": {"cell": {"a": 9.431, "b": 8.562, "c": 5.228, "beta": 107.63}, "sites": [["Na", "4e", 0, 0.1995, 0.25], ["Al", "4e", 0, 0.5936, 0.25], ["Si", "8f", 0.2093, 0.0936, 0.7716], ["O", "8f", 0.1092, 0.4237, 0.1284], ["O", "8f", 0.1385, 0.2635, 0.7055], ["O", "8f", 0.1463, 0.0075, 0.9935]], "relaxed_in": "r²SCAN", "starting_structure": "a measured one from the Crystallography Open Database"}, "ground_state": {"method": "r²SCAN", "program": "dft", "energy_above_hull_meV_per_atom": 0, "magnetic_order": "none"}, "notes_on_the_results": {"notes": ["The remaining notes are on the crystal's structure and ground state.", "Learned potentials relaxed some other structures of this formula and put them higher, and DFT didn't calculate them, so one may still be lower."]}, "run_times": {"this_property": ["r²SCAN relaxation in a fixed cell for the elastic constants, 9 runs (20 atoms, 96 k-points): from 10 s (2 steps) to 19 s (5 steps) on 16 vCPUs (AMD EPYC), summing to 2.4 min."]}}